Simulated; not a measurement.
{"formula": "Sc2FeCuC", "space_group": "P4/mmm", "property": "orbital make-up of the electronic states", "method": {"name": "r²SCAN, with Löwdin's projections of the states", "program": "our DFT code", "known_error": "In our tests on 61 crystals, our DFT code and VASP agreed within 0.05 eV on a centre and 1 point on a share nine times in ten, but another choice of orbitals often changes a share by 10 to 60% of itself, and typically moves a centre by 0.1 eV, or by 0.3 for an early metal's d and 0.7 for a metal's p."}, "notes": ["Our DFT code projects the states on free atoms' orbitals, made orthogonal by Löwdin's method, and our own script averages over energy, so counts and shares are approximate.", "A shell's centre is the mean energy of the middle 80% of its filled states, over all its element's atoms, and its marks are the means around their 10% and 90% points. Its count includes its share of the bonds, so a formally empty shell has one too.", "Energies are from the Fermi level, and states are counted down to −12 eV, or −17 for Sc 3d and C 2p. A shell may have gaps between its marks, so its centre is a mean and needn't be a level. Weight in a distant band can pull a mark far out, and the centre too.", "Densities of states are of both spins, and are converged to about 5%, except beside narrow peaks and in dips. Those at the Fermi level are averaged over about 0.1 eV, so beside a steep edge they take in its tail.", "The rest of the states lies in shells that aren't named, such as most elements' outer s, or in no orbital, as between the atoms. Most metals' empty p shells aren't projected on, so their neighbours' counts and shares take in part of that weight.", "The d shell of Sc is wide enough to take in part of the neighbours' states, so its weight in the filled states and at the Fermi level can be too high.", "The remaining notes are on the crystal's structure and ground state.", "r²SCAN puts the magnetic metals Cr, Fe and Co too low in energy beside many of their compounds, so one that has been made can seem unstable, most of all where that element is among its competing phases.", "r²SCAN can give a metal moments that are too large, or that the real one lacks, and can choose the wrong order."], "structure": {"cell": {"a": 4.535, "c": 3.65}, "sites": [["Sc", "2e", 0, 0.5, 0.5], ["Fe", "1a", 0, 0, 0], ["Cu", "1c", 0.5, 0.5, 0], ["C", "1b", 0, 0, 0.5]], "relaxed_in": "r²SCAN", "starting_structure": "a calculated one from the Alexandria database"}, "values": {"filled_shells": {"Sc 3d": {"electrons_per_atom": 1.9, "centre_eV": -2.03, "lower_mark_eV": -5.7, "upper_mark_eV": -0.3}, "Fe 3d": {"electrons_per_atom": 6.7, "centre_eV": -2.33, "lower_mark_eV": -4.7, "upper_mark_eV": -0.6}, "Cu 3d": {"electrons_per_atom": 9.7, "centre_eV": -2.85, "lower_mark_eV": -3.2, "upper_mark_eV": -2.3}, "C 2p": {"electrons_per_atom": 3.6, "centre_eV": -3.49, "lower_mark_eV": -5.3, "upper_mark_eV": -1.4}}, "states_at_the_fermi_level_per_eV_per_atom": 0.35, "mean_states_per_eV_per_atom_in_ranges_from_the_fermi_level": {"−1.5 to 0 eV": 0.67, "−0.3 to 0 eV": 0.46, "0 to 0.3 eV": 0.43, "0 to 1.5 eV": 0.56}, "shares_at_the_fermi_level_percent": {"Sc 3d": 44, "Fe 3d": 16, "Cu 3d": 4, "C 2p": 2, "the rest": 34}, "states_at_the_fermi_level_per_eV_per_atom_of_its_element": {"Sc 3d": 0.38, "Fe 3d": 0.29, "Cu 3d": 0.065, "C 2p": 0.039}}, "ground_state": {"method": "r²SCAN", "program": "our DFT code", "energy_above_hull_meV_per_atom": 78, "magnetic_order": "antiferromagnetic"}, "notes_on_the_results": {"notes": ["Within 1.5 eV of the Fermi level the density of states, per eV and atom and averaged over about 0.1 eV, is highest (1.00) at −0.70 eV. It stays above half of that from −0.93 to −0.18 eV. Within 1.5 eV of the Fermi level it is lowest (0.33) at −0.05 eV."]}, "run_times": {"this_property": ["Our DFT code, r²SCAN single point with density of states (10 atoms, 320 k-points, 2,025-point k-mesh for the density of states, spin-polarised): 21 s on 16 vCPUs (AMD EPYC)."]}}